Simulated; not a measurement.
{"formula": "TiVF6", "space_group": "Fm-3m", "property": "dielectric response", "method": {"name": "r²SCAN+U (U = 1.4 eV on Ti and 1 eV on V) finite displacements for the vibrations and the Born charges, by forces and Berry phases, and HSE06 perturbation theory for the electronic permittivity, at 0 K, in its magnetic order", "program": "dft", "known_error": "In our tests of this method on magnetic insulators in which HSE06 gave a value, most of them with a U, the electronic permittivity was typically 5% from the measured one (12 crystals, whose mean errors reached 10%), and the static one typically 7% (15, many measured at room temperature, whose mean errors reached 21%)."}, "notes": ["Perturbation theory here doesn't take r²SCAN with spin, so the electronic permittivity is HSE06's, on the same structure.", "The indices and the reflectance, at normal incidence, hold well below the gap and above the vibrations, and the polarisability is by Clausius and Mossotti's relation.", "Tensors have x along a and y in the plane of a and b, and a Born tensor is that of the atom at its site's listed position, with a row for each direction of the field.", "The listed frequencies are harmonic, at Γ and transverse, with each degenerate set given once, and a negative one is imaginary. Stability away from Γ wasn't calculated.", "The remaining notes are on the crystal's structure and ground state.", "In our tests on five chlorides and bromides, the gap in r²SCAN with a U was up to 1.5 eV too narrow. We have tested no fluoride, whose gap may be several eV too narrow.", "r²SCAN+U can choose the wrong magnetic order, or give one to a crystal that really has none."], "caution": "Some of these results are doubtful; see the notes after them.", "structure": {"cell": {"a": 7.827}, "sites": [["Ti", "4a", 0, 0, 0], ["V", "4b", 0.5, 0.5, 0.5], ["F", "24e", 0.2411, 0, 0]], "relaxed_in": "r²SCAN+U (U = 1.4 eV on Ti and 1 eV on V)", "starting_structure": "a guess, made by putting other elements into another crystal's structure, and relaxing or resizing it with learned potentials"}, "values": {"static_permittivity": null, "electronic_permittivity": 4.46, "ionic_permittivity": null, "refractive_index": 2.11, "principal_refractive_indices": [2.111, 2.111, 2.111], "birefringence": 0.0, "reflectance_below_the_gap": 0.128, "electronic_polarisability_Å3_per_formula_unit": 15.3, "static_permittivity_tensor": null, "electronic_permittivity_tensor": [[4.46, 0, 0], [0, 4.46, 0], [0, 0, 4.46]], "born_charges_e": [{"site": "Ti", "mean": 6.21}, {"site": "V", "mean": 1.09}, {"site": "F", "mean": -1.22, "tensor": [[-2.57, 0, 0], [0, -0.54, 0], [0, 0, -0.54]]}], "infrared_active_frequencies_cm-1": [261, 368, 555], "permittivity_that_each_adds": null, "other_optical_frequencies_cm-1": [-32, 185, 273, 515, 556], "highest_polar_longitudinal_frequency_cm-1": 666}, "ground_state": {"method": "r²SCAN+U", "program": "dft", "energy_above_hull_meV_per_atom": 0, "magnetic_order": "ferromagnetic", "kind_of_order_is_decided_in_this_method": false}, "notes_on_the_results": {"notes": ["The static permittivity is too unsure to count as a result. A vibration at Γ is imaginary, at 32i cm⁻¹, so in r²SCAN+U the crystal would distort, unless zero-point motion or heat holds it. The ions' response holds only at a minimum. Moving the atoms along the vibration at 32i cm⁻¹ would lower the space group to I4/m, R-3 or C2/m, or further, depending on how its components are combined. As calculated, the static permittivity would be 7.29.", "The lowest optical vibration's kinetic energy is 100% F, and the highest one's 100% F.", "Where the gap without exact exchange is narrow or closed, as it is here, HSE06's electronic permittivity can be far off.", "The structure's symmetry forbids piezoelectricity.", "For comparison, the crystal was relaxed again and calculated wholly in PBEsol, with a U of 2.4 eV on V. Its volume there is 0.5% smaller. Its gap on the k-mesh is then 0.91 eV. That gives a mean electronic permittivity of 6.27 and a static one of 9.16, with the lowest vibration at 13 cm⁻¹. That relaxation, and any run in PBEsol with phonons or Berry phases, count in this record's times, but not in its values.", "The remaining notes are on the crystal's structure and ground state.", "The magnetic order is undecided, since the lowest states are too close to rank with confidence."]}, "run_times": {"this_property": ["r²SCAN+U finite-difference Γ-point phonons with their ground state (8 atoms, 6×6×6 k-mesh, spin-polarised): 26 s on 16 vCPUs (AMD EPYC).", "r²SCAN+U single point with Berry-phase polarisation, 5 runs (8 atoms, 7×7×7 k-mesh, spin-polarised): 9 to 16 s each on 4 vCPUs (AMD EPYC), summing to 72 s.", "r²SCAN+U single point with Berry-phase polarisation (8 atoms, 7×7×7 k-mesh, spin-polarised): 12 s on 16 vCPUs (AMD EPYC).", "HSE06 single point (8 atoms, 4×4×4 k-mesh, spin-polarised): 11 s on 16 vCPUs (AMD EPYC).", "HSE06 DFPT permittivity and Born charges with their ground state (8 atoms, 4×4×4 k-mesh, further k-points of its own for the field's response, spin-polarised): 1.9 min on 16 vCPUs (AMD EPYC).", "PBEsol+U single point, 3 runs (8 atoms, spin-polarised): from 5 s (4×4×4 k-mesh) to 8 s (7×7×7 k-mesh) on 4 vCPUs (AMD EPYC), summing to 21 s.", "PBEsol+U relaxation (8 atoms, 6×6×6 k-mesh, spin-polarised, 4 steps): 11 s on 4 vCPUs (AMD EPYC).", "PBEsol+U single point with band energies, 2 runs (8 atoms, 7×7×7 k-mesh, spin-polarised): 8 s (bands at 7 k-points) and 13 s (bands at 47 k-points) on 4 vCPUs (AMD EPYC).", "PBEsol+U DFPT Γ-point phonons, permittivity and Born charges with their ground state (8 atoms, 6×6×6 k-mesh, further k-points of its own for the field's response, spin-polarised): 28 s on 16 vCPUs (AMD EPYC).", "Together these used 60 vCPU-minutes."]}}